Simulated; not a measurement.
{"formula": "La2Pt7Ga12", "space_group": "P-6", "property": "electric field gradients and quadrupole couplings", "method": {"name": "r²SCAN", "program": "dft", "known_error": "These runs use's own PAW data, which differ from the ground state's."}, "notes": ["The gradients are for atoms at rest. Vzz is the tensor's principal value of largest size. A coupling is the size of eQVzz/h, for the isotope's tabulated quadrupole moment Q (Stone, IAEA, INDC(NDS)-0833, 2021). A site's number counts its element's sites in the structure's order.", "Spin–orbit coupling is left out, which can move the gradients at and beside Pt. In our tests it moved some heavy elements' by next to nothing, and Bi's in Bi₂Se₃ by over half."], "caution": "Some of these results are doubtful; see the notes after them.", "values": {"sites": {"La1": {"Vzz_1e21_V_per_m2": -8.83, "asymmetry": 0.0, "isotope": "139La", "quadrupole_coupling_size_MHz": 44.0, "highest_NQR_line_MHz": 9.43}, "La2": {"Vzz_1e21_V_per_m2": -7.91, "asymmetry": 0.0, "isotope": "139La", "quadrupole_coupling_size_MHz": 39.4, "highest_NQR_line_MHz": 8.44}, "Pt1": {"Vzz_1e21_V_per_m2": -2.08, "asymmetry": 0.0, "Vzz_axis": "along c"}, "Pt2": {"Vzz_1e21_V_per_m2": 14.1, "asymmetry": 0.36, "Vzz_axis": "at right angles to c (towards a neighbouring Ga)"}, "Pt3": {"Vzz_1e21_V_per_m2": 21.6, "asymmetry": 0.02, "Vzz_axis": "at right angles to c"}, "Ga1": {"Vzz_1e21_V_per_m2": 0.82, "asymmetry": 0.62, "isotope": "69Ga", "quadrupole_coupling_size_MHz": 3.38, "highest_NQR_line_MHz": 1.8}, "Ga2": {"Vzz_1e21_V_per_m2": 6.23, "asymmetry": 0.68, "isotope": "69Ga", "quadrupole_coupling_size_MHz": 25.8, "highest_NQR_line_MHz": 13.8}, "Ga3": {"Vzz_1e21_V_per_m2": -4.91, "asymmetry": 0.35, "isotope": "69Ga", "quadrupole_coupling_size_MHz": 20.3, "highest_NQR_line_MHz": 10.4}, "Ga4": {"Vzz_1e21_V_per_m2": 3.85, "asymmetry": 0.77, "isotope": "69Ga", "quadrupole_coupling_size_MHz": 15.9, "highest_NQR_line_MHz": 8.7}}}, "structure": {"cell": {"a": 10.019, "c": 4.208}, "sites": [["La", "1a", 0, 0, 0], ["La", "1d", "1/3", "2/3", 0.5], ["Pt", "1e", "2/3", "1/3", 0], ["Pt", "3j", 0.0291, 0.4487, 0], ["Pt", "3k", 0.2476, 0.2402, 0.5], ["Ga", "3j", 0.1404, 0.7467, 0], ["Ga", "3j", 0.373, 0.1992, 0], ["Ga", "3k", 0.0182, 0.2778, 0.5], ["Ga", "3k", 0.5384, 0.4181, 0.5]], "relaxed_in": "r²SCAN", "starting_structure": "a calculated one from the Alexandria database"}, "ground_state": {"method": "r²SCAN", "program": "dft", "energy_above_hull_meV_per_atom": 29, "magnetic_order": "none"}, "notes_on_the_results": {"notes": ["At Pt1, a coarser mesh of k-points changes the gradient by 15%.", "By Löwdin's projections in the DFT code, Pt1's d orbitals hold 8.98 electrons, and dxy + dx²−y² − (dxz + dyz)/2 − dz² is −0.08, with z along the axis of Vzz; Pt2's d orbitals hold 8.98 electrons, and dxy + dx²−y² − (dxz + dyz)/2 − dz² is +0.01, with z along the axis of Vzz; Pt3's d orbitals hold 8.96 electrons, and dxy + dx²−y² − (dxz + dyz)/2 − dz² is −0.08, with z along the axis of Vzz. These counts move charge from anions to cations, so they compare only between sites with like neighbours, and to about 0.03 electron. A positive imbalance makes Vzz more positive, but uneven p orbitals, which aren't counted, often outweigh it.", "The gradient at Pt1, Pt2 and Pt3 is what is left of large parts that cancel.", "At La1, La2, Ga1, Ga2, Ga3 and Ga4, a coarser mesh of k-points may change the gradient by up to a quarter, or by 0.04 × 10²¹ V/m² where it is small.", "We haven't compared a gradient at Pt1, Pt2 and Pt3 with measurement, so the known error doesn't cover it."]}, "run_times": {"this_property": ["r²SCAN single point with electric field gradients (21 atoms, 735 k-points): 4.6 min on 4 vCPUs (Intel Xeon).", "r²SCAN single point with electric field gradients on a coarser k-mesh as a check (21 atoms, 300 k-points): 75 s on 4 vCPUs (Intel Xeon).", "r²SCAN single point (21 atoms, 300 k-points): 47 s on 16 vCPUs (Intel Xeon).", "Together these used 36 vCPU-minutes."]}}